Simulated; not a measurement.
{"formula": "BaCu2Ge2O7", "space_group": "Pnma", "property": "surface energy and band edges", "of": {"face": "(0 0 1)", "termination": "2 O, with 2 Cu at 0.38 Å beneath it as cut"}, "method": {"name": "r²SCAN on a slab, with HSE06 for the band edges that are marked so", "program": "dft", "known_error": "Magnets with a gap are untested, and on ten faces of other crystals ionisation energies were on average 0.8 eV too low in r²SCAN and 0.4 eV off in HSE06, and up to 1.7 and 1.1 too low."}, "notes": ["The slab was started in the crystal's magnetic order, and no other was tried at the face.", "The band edges are the crystal's own, and leave out the face's states in the gap.", "The moments are sizes, for each element's outermost atoms, however deep those lie. Each is within a sphere whose radius is about 0.4 of its atom's shortest bond, so a change in that bond at the face changes the value by that alone.", "The cut isn't flat, but goes round some atoms.", "The cut breaks 10.6 Ba–O (2.75 to 3.31 Å) and 8.5 Cu–O (1.91 to 1.95 Å) bonds per nm², for the two new faces together.", "The slab's atoms weren't shaken in DFT, so any distortion that orders the orbitals at the face may have been missed. In our tests with a U on six faces whose ions have a choice of orbitals, shaking lowered two surface energies, by 12 and 23%.", "The slab is bare and stoichiometric. A learned potential (PET-OMat) chose its cut and starting positions, from which r²SCAN relaxed it, with its middle held. A reconstruction may have been missed.", "The remaining notes are on the crystal's structure and ground state.", "r²SCAN can choose the wrong magnetic order, or give one to a crystal that really has none."], "caution": "The crystal's structure or ground state is in some doubt; see the notes after the results.", "values": {"surface_energy_J_per_m2": 1.03, "ionisation_energy_eV": 6.04, "electron_affinity_eV": 4.34, "ionisation_energy_hse06_eV": 7.02, "electron_affinity_hse06_eV": 2.91, "gap_at_face_eV": 1.09, "filled_surface_states_above_valence_top_eV": 0.17, "empty_surface_states_below_conduction_bottom_eV": 0.44, "tensile_surface_stress_averaged_over_directions_N_per_m": -0.3, "outer_atoms_move_out_from_slab_middle_A": {"O": 0.08}, "moment_within_spheres_of_topmost_atoms_μB": {"Cu": 0.5}, "their_moment_within_spheres_in_the_crystal_μB": {"Cu": 0.63}}, "structure": {"cell": {"a": 7.059, "b": 13.359, "c": 7.07}, "sites": [["Ba", "4c", 0.0198, 0.25, 0.0494], ["Cu", "8d", 0.2178, 0.5047, 0.7946], ["Ge", "8d", 0.0093, 0.1301, 0.5252], ["O", "4c", 0.3978, 0.25, 0.9984], ["O", "8d", 0.0791, 0.1164, 0.7596], ["O", "8d", 0.1779, 0.5469, 0.533], ["O", "8d", 0.1872, 0.1348, 0.3528]], "relaxed_in": "r²SCAN", "starting_structure": "a measured one from the Crystallography Open Database", "slab": {"atoms": 144, "thickness_A": 21.2, "surface_cell": {"a": 7.06, "b": 13.36, "gamma": 90.0}}}, "ground_state": {"method": "r²SCAN", "program": "dft", "energy_above_hull_meV_per_atom": 1, "magnetic_order": "antiferromagnetic"}, "notes_on_the_results": {"notes": ["Relaxing forms new Cu–O bonds of 1.85 Å in place of severed ones.", "The remaining notes are on the crystal's structure and ground state.", "Without a U, the gap in r²SCAN of a compound with moments on an open d shell can be several times too narrow."]}, "run_times": {"this_property": ["The learned potential PET-OMat, first guess at the structure, which DFT may not use (48 atoms): 8 s on 4 vCPUs (AMD EPYC).", "The learned potential PET-OMat, screening and relaxations of candidate slabs, 4 runs: from 2.4 min (at most 96 atoms, 1 face) to 11 min (at most 200 atoms, 7 faces) on 16 vCPUs (AMD EPYC), summing to 21 min.", "r²SCAN relaxation in a fixed cell, 6 runs (6 k-points, spin-polarised, cell with vacuum): from 2.3 min (96 atoms, 7 steps) to 6.9 min (144 atoms, 6 steps) on 16 vCPUs, summing to 22 min.", "r²SCAN single point, 12 runs (spin-polarised): from 22 s (48 atoms, 24 k-points) to 4.0 min (144 atoms, 6 k-points, cell with vacuum) on 16 vCPUs, summing to 17 min.", "r²SCAN single point with band energies, 4 runs (spin-polarised): from 27 s (48 atoms, 18 k-points, bands at 1 k-point) to 9.2 min (144 atoms, 6 k-points, bands at 14 k-points, cell with vacuum) on 16 vCPUs (Intel Xeon), summing to 27 min.", "HSE06 single point with band energies (48 atoms, 8 k-points, bands at 3 k-points, spin-polarised): 56 s on 32 vCPUs (Intel Xeon).", "HSE06 single point, 3 runs (96 atoms, 2 k-points, spin-polarised, cell with vacuum): 3.2 to 5.7 min each on 16 vCPUs, summing to 12 min.", "Together these used 27 vCPU-hours.", "These runs were for 3 cuts of its faces together."]}}